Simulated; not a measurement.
{"formula": "CdMnBr4", "space_group": "P2/m", "property": "band gap", "method": {"name": "HSE06, without phonons or spin–orbit coupling", "program": "dft", "known_error": "We have no test on such magnets, and in our tests on 44 magnetic insulators of 3d metals HSE06 missed the measured gap by 0.7 eV on average."}, "notes": ["Whether the gap is direct is judged in the zone of the magnetic cell, which is twice as large as the crystal's primitive cell and folds its bands.", "Excitations within a partly filled d shell can absorb light far below this gap.", "The remaining notes are on the crystal's structure and ground state.", "r²SCAN+U+rVV10 can choose the wrong magnetic order, or give one to a crystal that really has none."], "values": {"band_gap_eV": 3.89, "gap_type": "indirect", "least_direct_gap_eV": 3.94, "sizes_of_the_largest_moments_within_atomic_spheres_μB": {"Mn": 4.58}}, "structure": {"cell": {"a": 6.264, "b": 3.918, "c": 6.805, "beta": 90.05}, "sites": [["Cd", "1a", 0, 0, 0], ["Mn", "1f", 0, 0.5, 0.5], ["Br", "2m", 0.2436, 0, 0.3412], ["Br", "2n", 0.2486, 0.5, 0.8257]], "relaxed_in": "r²SCAN+U+rVV10 (U = 1.7 eV on Mn)", "starting_structure": "a calculated one from the Alexandria database"}, "ground_state": {"method": "r²SCAN+U+rVV10", "program": "dft", "energy_above_hull_meV_per_atom": 3, "band_gap_eV": 3.25, "magnetic_order": "antiferromagnetic"}, "run_times": {"this_property": ["HSE06 single point with band energies (12 atoms, 20 k-points, bands at 7 k-points, spin-polarised): 37 s on 16 vCPUs (Intel Xeon)."]}}